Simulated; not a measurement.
{"formula": "BaCoAm2S5", "space_group": "I4/mcm", "property": "electric field gradients and quadrupole couplings", "method": {"name": "r²SCAN", "program": "dft", "known_error": "In our tests on 74 crystals, none a known magnet or with a U, 83 quadrupole couplings lay typically 10% from the measured ones, but small ones can be far off, and in four salts with nearly degenerate d orbitals Fe's Mössbauer splittings were mostly 1.6 to 3 times too large."}, "notes": ["The gradients are for atoms at rest. Vzz is the tensor's principal value of largest size. A coupling is the size of eQVzz/h, for the isotope's tabulated quadrupole moment Q (Stone, IAEA, INDC(NDS)-0833, 2021). A site's number counts its element's sites in the structure's order.", "Spin–orbit coupling is left out, which can move the gradients at and beside Am. In our tests it moved some heavy elements' by next to nothing, and Bi's in Bi₂Se₃ by over half.", "The gradients are those of the magnetic state, whose order, uneven filling of the orbitals or slight distortion can give a site a gradient or an asymmetry that the structure's symmetry forbids. Where it makes a site's atoms differ, the largest is given. An NQR line leaves out the hyperfine field of that order, which would split it.", "The remaining notes are on the crystal's structure and ground state.", "Nearly all the compounds of Am from which the hull is built are copies of like elements' compounds, so a missing competing phase is likelier than usual.", "A partly filled 5f shell has several states in r²SCAN, and a calculation can end in one that is up to 0.1 eV per atom above the lowest, with another gap and another ranking of the magnetic orders. In our tests against measurement, r²SCAN bound trivalent americium too weakly, by about 0.8 eV for each Am atom, and tetravalent by 0.4. So it can make americium divalent where it really isn't.", "The ground state's moments on americium are the spins alone, without the orbital moments that spin–orbit coupling brings. In trivalent americium, the usual kind, the orbital moment cancels the spin, so americium may really have no moment.", "r²SCAN puts the filled 5f levels of americium too high and the empty ones too low, which can close a gap, and then makes its magnetic order unreliable.", "Without a U, r²SCAN can turn an insulating sulfide or selenide with moments into a metal, as r²SCAN did GaV₄S₈ in our tests, though most such metals had no gap in HSE06 either.", "r²SCAN can give a metal moments that are too large, or that the real one lacks, and can choose the wrong order."], "caution": "Some of these results are doubtful; see the notes after them.", "values": {"sites": {"Ba": {"Vzz_1e21_V_per_m2": -3.07, "asymmetry": 0.0, "isotope": "137Ba", "quadrupole_coupling_size_MHz": 17.5, "highest_NQR_line_MHz": 8.75}, "Co": {"Vzz_1e21_V_per_m2": -8.37, "asymmetry": 0.0, "Vzz_axis": "along c", "isotope": "59Co", "quadrupole_coupling_size_MHz": 85.0, "highest_NQR_line_MHz": 18.2}, "Am": {"Vzz_1e21_V_per_m2": null}, "S1": {"Vzz_1e21_V_per_m2": -1.81, "asymmetry": 0.0, "isotope": "33S", "quadrupole_coupling_size_MHz": 3.04, "highest_NQR_line_MHz": 1.52}, "S2": {"Vzz_1e21_V_per_m2": -1.67, "asymmetry": 0.98, "isotope": "33S", "quadrupole_coupling_size_MHz": 2.8, "highest_NQR_line_MHz": 1.61}}}, "structure": {"cell": {"a": 7.774, "c": 13.421}, "sites": [["Ba", "4a", 0, 0, 0.25], ["Co", "4b", 0, 0.5, 0.25], ["Am", "8h", 0.1621, 0.6621, 0], ["S", "4c", 0, 0, 0], ["S", "16l", 0.1476, 0.6476, 0.3642]], "relaxed_in": "r²SCAN", "starting_structure": "a guess, made by putting other elements into another crystal's structure, with its cell estimated from like compounds, by learned potentials and a fit to DFT's volumes"}, "ground_state": {"method": "r²SCAN", "program": "dft", "energy_above_hull_meV_per_atom": 25, "magnetic_order": "ferrimagnetic"}, "notes_on_the_results": {"notes": ["In 10²¹ V/m², Vzz comes out as +6.63 (asymmetry 0.11) at Am. That isn't given as a value, since the f shell may be partly filled, and this calculation can't be relied on for which of its orbitals are filled.", "By Löwdin's projections, Co's d orbitals hold 7.51 electrons, and dxy + dx²−y² − (dxz + dyz)/2 − dz² is −0.18, with z along the axis of Vzz. These counts move charge from anions to cations, so they compare only between sites with like neighbours, and to about 0.03 electron. A positive imbalance makes Vzz more positive, but uneven p orbitals, which aren't counted, often outweigh it.", "At Ba, S1 and S2, a coarser mesh of k-points may change the gradient by up to a quarter, or by 0.04 × 10²¹ V/m² where it is small.", "Where the asymmetry is near 1, Vzz's sign and axis say little."]}, "run_times": {"this_property": ["r²SCAN single point with electric field gradients, 2 runs (18 atoms, spin-polarised): 76 s (245 k-points) and 3.1 min (8×8×8 k-mesh) on 16 vCPUs (Intel Xeon).", "r²SCAN single point (18 atoms, 245 k-points, spin-polarised): 2.1 min on 16 vCPUs (Intel Xeon).", "Together these used 1.7 vCPU-hours."]}}